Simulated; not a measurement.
{"formula": "Mg7SiN6", "space_group": "Ibam", "property": "orbital make-up of the electronic states", "method": {"name": "r²SCAN, with Löwdin's projections of the states", "program": "our DFT code", "known_error": "In our tests on 61 crystals, our DFT code and VASP agreed within 0.05 eV on a centre and 1 point on a share nine times in ten, but another choice of orbitals often changes a share by 10 to 60% of itself, and typically moves a centre by 0.1 eV, or by 0.3 for an early metal's d and 0.7 for a metal's p."}, "notes": ["Our DFT code projects the states on free atoms' orbitals, made orthogonal by Löwdin's method, and our own script averages over energy, so counts and shares are approximate.", "A shell's centre is the mean energy of the middle 80% of its filled states, over all its element's atoms, and its marks are the means around their 10% and 90% points. Its count includes its share of the bonds, so a formally empty shell has one too.", "What a shell has below the lowest energy that is counted, as in the 2s bands of N, O and F, is left out, so its count can be short.", "Energies are from the valence-band top, and states are counted down to −12 eV. A shell may have gaps between its marks, so its centre is a mean and needn't be a level. Weight in a distant band can pull a mark far out, and the centre too.", "The shares of the highest filled and the lowest empty state are means over any states that are degenerate with them. Those within 0.3 eV can differ, since a flatter band nearby can outweigh that state.", "The remaining notes are on the crystal's structure and ground state.", "The gap in r²SCAN is typically 20 to 30% too narrow, by our tests."], "caution": "Some of these results are doubtful; see the notes after them.", "structure": {"cell": {"a": 5.448, "b": 10.198, "c": 11.398}, "sites": [["Mg", "4a", 0, 0, 0.25], ["Mg", "8j", 0.2174, 0.0427, 0], ["Mg", "16k", 0.1057, 0.2712, 0.1202], ["Si", "4b", 0.5, 0, 0.25], ["N", "8j", 0.1291, 0.8449, 0], ["N", "16k", 0.1938, 0.3945, 0.3279]], "relaxed_in": "r²SCAN", "starting_structure": "a calculated one from the Alexandria database"}, "values": {"filled_shells": {"Si 3p": {"electrons_per_atom": 1.1, "centre_eV": -4.44, "lower_mark_eV": -5.0, "upper_mark_eV": -2.5}, "N 2p": {"electrons_per_atom": 4.9, "centre_eV": -2.19, "lower_mark_eV": -4.9, "upper_mark_eV": -0.5}}, "shares_within_0.3_eV_of_the_valence_band_top_percent": {"N 2p": 95, "the rest": 5}, "shares_within_0.3_eV_of_the_conduction_band_bottom_percent": {"N 2p": 10, "the rest": 90}, "shares_of_the_highest_filled_state_percent": {"N 2p": 97, "the rest": 3}, "shares_of_the_lowest_empty_state_percent": {"N 2p": 5, "the rest": 95}}, "ground_state": {"method": "r²SCAN", "program": "our DFT code", "energy_above_hull_meV_per_atom": 83, "magnetic_order": "none"}, "notes_on_the_results": {"notes": ["The rest of the states lies in shells that aren't named, such as most elements' outer s, or in no orbital, as between the atoms. At the conduction-band bottom it is so large that the named shells are a poor description. Most metals' empty p shells aren't projected on, so their neighbours' counts and shares take in part of that weight."]}, "run_times": {"this_property": ["Our DFT code, r²SCAN single point with density of states (28 atoms, 5×5×5 k-mesh, 11×11×11 k-mesh for the density of states): 48 s on 16 vCPUs (AMD EPYC)."]}}